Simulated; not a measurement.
{"title": "A matched pair for the selective deposition of Ru: Ru(PhEt)(Et-chd), with EtOH as the inhibitor, on Ru(0001) and on SiOCH", "precursor": "Ru(PhEt)(Et-chd) [(1-ethyl-1,4-cyclohexadiene)(ethylbenzene)ruthenium]", "inhibitor": "EtOH [ethanol]", "co-reactant": "H₂ [hydrogen]", "series": ["Selective deposition: each precursor, after EtOH [ethanol], on two surfaces. The first is bare Ru(0001), and the second is methylated amorphous SiO₂ (a model of SiOCH), with 2.8 Si–CH₃ and 1.4 OH per nm²", "Selective deposition: Ru(PhEt)(Et-chd) [(1-ethyl-1,4-cyclohexadiene)(ethylbenzene)ruthenium], after each inhibitor, on two surfaces. The first is bare Ru(0001), and the second is methylated amorphous SiO₂ (a model of SiOCH), with 2.8 Si–CH₃ and 1.4 OH per nm²"], "method": "Plane-wave PAW DFT, on periodic slabs. Learned potentials quenched any glass and proposed the poses and paths, and r²SCAN+rVV10 refined the lowest, so it gives the structures, bond lengths and charges. The other functionals' energies are single points on those structures, with hybrids only where the slab has a gap. A lower pose or path may exist, and only a few sorts of first reaction were searched. On a layer those were up to three sorts at what is left of the surface, and one attack on the inhibitor.", "known_errors": "Such calculations failed our test of whether they predict a measured selectivity. A kinetic rule, which we fixed beforehand, turned their energies into a call of growth on one surface, on the other, or with no selectivity. It was right for 22 of 50 published cases (44%), where always saying “no selectivity” is right for 25. Of the 25 selective cases it got 6 and had 3 backwards, and it called 9 of the other 25 selective. Where all the functionals agreed it was right for 19 of 38. On 24 further cases it got 11, as does that same guess. This tests the slabs, the energies and that rule together, and says nothing of any one energy's accuracy. The simpler comparisons of rates that are given here weren't tested themselves, and neither they nor the methods' agreement should be read as a forecast of whether or where a film grows. Each surface is one small, ideal patch, which is taken to stay as it is. A rate is that of the most reactive site that was found, however scarce, so a face with few such sites can seem as reactive as one with many. Steps, grain boundaries, dirt, later reactions, the precursor's decomposition in the gas and the growth of nuclei are left out, so a ratio of first steps' rates isn't a film's selectivity. This method's transition states missed our check against measurements: r²SCAN+rVV10 put 18 of 19, mostly of small molecules on silicon and metals, lower against the gas than experiments do, and was off by 0.38 eV on average (76% of their mean size, or 3.7 decades in a rate at 250 °C), and rev-vdW-DF2 by 0.30 eV (59%). A second check judged r²SCAN+rVV10's mean errors by pass marks that we fixed beforehand. Its measurements are mostly of small molecules, and its desorptions mostly of weakly bound ones, near 200 K. The 55 free-energy barriers to desorption from metals were 22% off, mostly too high, which passes, but is no better than guessing one value for all (rev-vdW-DF2 was 30% off, mostly too low, and misses). Without Au and Ag r²SCAN+rVV10's error is 32%, which would miss. The 31 on bare oxides and graphite were 18% off, which passes (rev-vdW-DF2 was 29% off, and misses). The 20 prefactors of desorption were 1.5 decades off, mostly too high, which only just passes, but is no better than guessing one value for all. The 16 free-energy barriers to a first reaction on metals were 26% off, mostly too low, which misses (rev-vdW-DF2 was 26% off, mostly too low, and misses). The 14 free-energy barriers to a layer's decomposition on metals were 51% off, mostly too high, which misses, and is no better than guessing one value for all (rev-vdW-DF2 was 50% off, and misses). The worst was four times too high, in a perfect layer that left its fragments no free site, and 3 more layers gave no value. The 10 chances that a precursor reacts at a collision were 4.2 decades off, too high in 8, which misses, and is no better than guessing one value for all (rev-vdW-DF2 was 4.0 decades off, too high in 8, and misses). About half of those references are our estimates from the dose that saturates a face, whereas the calculation is for its best site. The 12 chances that H₂ or CH₄ reacts at a collision with a metal were 1.6 decades off, too high in 12, which passes (rev-vdW-DF2 was 1.0 decades off, too high in 10, and passes). The 43 full layers' densities were 27% off, which misses. On metals the outcome was right for 42 of 43 molecules that react on heating, and 18 of 27 that leave whole, which misses. Another 5 of its slowest cases hadn't ended. No rate was checked for a precursor of Mo, Ru or Hf, on a native oxide, or for any precursor on a layer. The SiOCH slab may not be in its lowest form. ", "definitions": "Energies are electronic ones, in eV, with no zero-point term. A binding energy, a top and a reaction energy count from the surface and the molecule apart, and are negative where they lie lower. A reaction's top is its highest saddle, or what stands in for one, and its products may lie higher still. Its barrier is that top above the whole molecule's bound state, as it's given. No barrier was searched between that state and the gas or a path's start, so the desorption barrier is taken as the binding's size. A reaction's values are those of the site where its path was followed, and its product may lie lower at another. A table of the fastest reaction's rates takes each method's own fastest at each temperature. But on a layer each reaction's way in from the gas was followed too, and gives the top where it's the harder step. A layer's loss counts from the intact layer, with any co-reactant apart. It's that of one of the better-held molecules, so a weaker one may go sooner, and the last ones later. A method that has no value for it is given r²SCAN+rVV10's in the fates. Those and the uptakes are a freshly dosed layer's, before any co-reactant. A star marks what is bound to the surface, and ·H a molecule or ligand that has taken up a hydrogen.", "rates": {"about": "Rates are by transition-state theory, from each named method's energies on r²SCAN+rVV10's structures, with a value for each temperature. The spread is the range of the methods' logarithms. rev-vdW-DF2 and optB88-vdW are close kin, so their agreement shows little. Gases are ideal, with their translation, rigid rotation, symmetry number and spin. Calculated vibrations are r²SCAN+rVV10's harmonic ones, of the whole molecule and of the surface's light atoms that it engages. A small imaginary one counts as real, and any under 50 cm⁻¹ is raised to that. Estimated vibrations come from a rule of ours, which turns a gas's rigid motions into soft vibrations and is fitted to calculated ones, so their prefactors are only typical ones. On 919 calculated states, most of them outside that fit, it misses the free energy's thermal part by 12% on average (about 13-fold in a rate at 280 °C), and by far more with bulky ligands, so it's shifted to match a like calculated state where there is one. For a bulky precursor that is bonded or reacting on an insulator's layer, that shift instead comes from fits of ours to how tightly its structure is held, made on about 4,000 calculated states. With each face left out in turn, they miss those states' thermal part by 5% on average (about threefold in a rate at 250 °C). They're less sure in the most crowded states, and at a top that is no saddle. On a conductor's layer the same fits are used, and are less sure, since they were made on insulators. They're corrected there by half of their mean miss on the clean face, for that precursor or else for others. Every site is taken to cover 0.2 nm², to match the calculated one, to ignore its neighbours and to trap each molecule that strikes it while it's empty. Desorption follows from that by detailed balance. “At once” marks a constant over kT/h, about 10¹³ s⁻¹, where this theory fails and no spread is given. A reaction's rate is how fast an unreacted site is converted for good, if that were its only reaction. A product can fall back until its by-product leaves, or until a further step uses it up, which is assumed to take a second. Only the time that a site spends unreacted is counted, so a rate can exceed that step's. A layer's group that leaves as a molecule counts as lost only once it's in the gas. An H atom that splits off an arriving molecule on a metal is assumed not to return. The rate includes the wait for a molecule, so it can't exceed the collisions, and methods that all reach that limit may still differ on the barrier. Tunnelling, other conformers and a weakly bound molecule's free gliding are left out, so the spread isn't the whole error. These are single steps on an ideal face, and not rates of growth.", "celsius": [150, 250, 350], "pressures_Pa": {"precursor": 10, "inhibitor": 100, "co-reactant": 100}}, "surfaces": {"Ru(0001)": {"is": "bare Ru(0001)", "work_function_eV": {"r²SCAN+rVV10": 5.15}}, "SiOCH": {"is": "methylated amorphous SiO₂ (a model of SiOCH), with 2.8 Si–CH₃ and 1.4 OH per nm²", "note": "This is one patch of 1.5 nm² of one glass, whose sites differ from each other and from other patches'. It has strained small rings, and hollows about 5 Å deep. Its methyls are all on top, where a real low-k film also has them inside, and often pores.", "slab's_band_edges_from_the_vacuum_eV": {"r²SCAN+rVV10": {"highest_filled": -7.73, "lowest_empty": -1.43}, "HSE06-D3(BJ)": {"highest_filled": -8.57, "lowest_empty": -1.24}}}}, "precursor_on_the_clean_surfaces": {"Ru(0001)": {"cell": "1.01 nm², 64 atoms before the gas, 3×3 k-points and 510 eV", "doubts": ["Some of these results are doubtful; see the notes after them."], "whole_molecule": {"held_by": "4 bonds between its Ru and the face's Ru and 4 bonds between its C and the face's Ru", "shortest_distances_Å": {"its Ru to the face's Ru": 2.38, "its C to the face's Ru": 2.14}, "its_most_stretched_bond": "Ru–C, by 91%", "bader_charge_of_the_bound_molecule_e": -0.54, "binding_energy_eV": {"r²SCAN+rVV10": -3.4, "rev-vdW-DF2": -2.82, "optB88-vdW": -2.79, "spread": "0.61 eV (18%)"}, "vibrations": "calculated", "desorption": {"log10_prefactor_per_second_at_250_C": 18.6, "log10_rate_constant_per_second": {"r²SCAN+rVV10": [-23.3, -15.2, -9.8], "rev-vdW-DF2": [-16.3, -9.6, -5.1], "optB88-vdW": [-16.0, -9.3, -4.9], "spread": [7.3, 5.9, 4.9]}}}, "fastest_reaction_by_r²SCAN+rVV10_at_250_C": {"equation": "Ru(PhEt)(Et-chd) → Ru(PhEt)* + Et-chd*", "doubts": ["Some of these results are doubtful; see the notes after them."], "sort": "scission of its Ru–Et-chd bond", "lengths_at_its_top_Å": {"Ru–C, parting": 2.86}, "bader_charge_of_the_gas's_atoms_at_its_end_e": -0.43, "reaction_energy_eV": {"r²SCAN+rVV10": -4.92, "rev-vdW-DF2": -4.2, "optB88-vdW": -4.24, "spread": "0.72 eV (15%)"}, "vibrations": "calculated", "log10_prefactor_per_second_at_250_C": 14.5, "notes_on_the_results": {"doubts": ["Its saddle is that of one stage of the reaction, and wasn't joined to the reactants and the product, so a higher one may lie on the way.", "On its path the molecule comes near its periodic image, so the values include that contact."]}}, "notes_on_the_results": {"doubts": ["The bound molecule comes within 2.3 Å of its periodic image, so its energy includes that contact.", "The bound molecule has a bond far longer than in the gas (Ru–C, by 91%), so it's only loosely called whole. Its binding, and the barriers that count from it, are those of a molecule that has already opened or partly come apart."]}}}, "inhibitor_on_the_clean_surfaces": {"Ru(0001)": {"cell": "1.01 nm², 64 atoms before the gas, 3×3 k-points and 540 eV", "whole_molecule": {"held_by": "1 bond between its O and the face's Ru", "shortest_distances_Å": {"its O to the face's Ru": 2.25}, "bader_charge_of_the_bound_molecule_e": 0.02, "binding_energy_eV": {"r²SCAN+rVV10": -1.01, "rev-vdW-DF2": -0.82, "optB88-vdW": -0.85, "spread": "0.19 eV (19%)"}, "vibrations": "calculated", "desorption": {"log10_prefactor_per_second_at_250_C": 16.4, "log10_rate_constant_per_second": {"r²SCAN+rVV10": [5.4, 7.5, 8.9], "rev-vdW-DF2": [7.6, 9.3, 10.5], "optB88-vdW": [7.2, 9.0, 10.2], "spread": [2.2, 1.8, 1.6]}}}, "fastest_reaction_by_r²SCAN+rVV10_at_250_C": {"equation": "EtOH → C₂H₅O* + H*, by C–H scission", "doubts": ["Some of these results are doubtful; see the notes after them."], "sort": "scission of one of its C–H bonds", "lengths_at_its_top_Å": {"C–H, parting": 1.52}, "bader_charge_of_the_gas's_atoms_at_its_end_e": -0.55, "vibrations": "calculated", "log10_prefactor_per_second_at_250_C": 12.0, "notes_on_the_results": {"doubts": ["By r²SCAN+rVV10 at 250 °C its H could return within a second, so its rate holds only if that H is carried off."]}}, "other_reactions": [{"equation": "EtOH → OEt* + H*, by O–H scission"}]}, "SiOCH": {"cell": "1.45 nm², 109 atoms before the gas, 1×1 k-points and 540 eV", "whole_molecule": {"held_by": "1 hydrogen bond between its O and the face's H and 1 hydrogen bond between its H and the face's O", "shortest_distances_Å": {"its O to the face's H": 1.7, "its H to the face's O": 2.17}, "bader_charge_of_the_bound_molecule_e": 0.03, "binding_energy_eV": {"r²SCAN+rVV10": -0.77, "rev-vdW-DF2": -0.73, "optB88-vdW": -0.86, "HSE06-D3(BJ)": -0.78, "ωB97M-V": -0.77, "spread": "0.13 eV (17%)"}, "vibrations": "calculated", "desorption": {"log10_prefactor_per_second_at_250_C": 16.5, "log10_rate_constant_per_second": {"r²SCAN+rVV10": [8.6, 10.2, 11.2], "rev-vdW-DF2": [9.2, 10.6, 11.5], "optB88-vdW": [7.6, 9.3, 10.4], "HSE06-D3(BJ)": [8.6, 10.1, 11.1], "ωB97M-V": [8.6, 10.2, 11.2], "spread": [1.6, 1.3, 1.1]}}}, "fastest_reaction_by_r²SCAN+rVV10_at_250_C": {"equation": "OH* + EtOH → OEt* + H₂O", "sort": "condensation of its O–H with the face's O–H group", "lengths_at_its_top_Å": {"O–H, parting": 1.13, "Si–O, parting": 1.86, "H–O, forming": 1.32, "Si–O, forming": 1.79}, "reaction_energy_with_the_by_product_in_the_gas_eV": {"r²SCAN+rVV10": -0.18, "rev-vdW-DF2": -0.18, "optB88-vdW": -0.26, "HSE06-D3(BJ)": -0.2, "ωB97M-V": -0.22, "spread": "0.08 eV (44%)"}, "desorption_barrier_of_the_by_product_eV": {"r²SCAN+rVV10": 0.34, "rev-vdW-DF2": 0.3, "optB88-vdW": 0.35, "HSE06-D3(BJ)": 0.31, "ωB97M-V": 0.31, "spread": "0.05 eV (15%)"}, "vibrations": "calculated and estimated", "log10_prefactor_per_second_at_250_C": 11.6}, "other_reactions": [{"equation": "EtOH → OEt* + H*, by O–H scission, opening one of the face's Si–O bonds", "notes_on_the_results": {"doubts": ["At 250 °C its product mostly falls back."]}}]}}, "inhibitor_layers": {"Ru(0001)": {"form": "a layer of C₂H₅O from EtOH, held by O–Ru bonds (EtOH → C₂H₅O* + ½ H₂)", "molecules_in_the_cell": 9, "molecules_per_nm2": 5.7, "height_Å": 4.6, "bonds_to_the_face": {"O–Ru": {"for_each_molecule": 2.6, "mean_Å": 2.17}}, "share_of_the_face_hidden_from_above": 0.93, "widest_opening_from_above_Å": 1.1, "widest_opening_with_one_missing_Å": 1.6, "energy_of_adding_the_first_eV": {"r²SCAN+rVV10": -1.15, "rev-vdW-DF2": -1.01, "optB88-vdW": -1.08, "spread": "0.14 eV (12%)"}, "loss_by_heat": {"equation": "C₂H₅O* → C₂H₄O + H*", "doubts": ["Some of these results are doubtful; see the notes after them."], "note": "In r²SCAN+rVV10 its top is crossed far faster than this, and the rate is set by the escape of what leaves.", "reaction_energy_with_the_by_product_adsorbed_eV": {"r²SCAN+rVV10": -0.02, "rev-vdW-DF2": -0.02, "optB88-vdW": 0.07, "spread": "0.09 eV"}, "reaction_energy_with_the_by_product_in_the_gas_eV": {"r²SCAN+rVV10": 1.34, "rev-vdW-DF2": 1.13, "optB88-vdW": 1.29, "spread": "0.21 eV (16%)"}, "vibrations": "calculated", "log10_rate_per_molecule_per_second": {"r²SCAN+rVV10": [3.2, 6.1, 8.0], "rev-vdW-DF2": [5.7, 8.0, 9.2], "optB88-vdW": [4.8, 7.2, 8.6], "spread": [2.5, 1.9, 1.2]}, "notes_on_the_results": {"doubts": ["The layer is crowded, in that its weakest molecule gains 0.6 eV less than a lone one in r²SCAN+rVV10. Any one molecule's loss can relieve that, so a fast loss may only thin the layer."]}}}, "SiOCH": {"height_Å": 2.4, "bonds_to_the_face": {"O–Si": {"for_each_molecule": 1.0, "mean_Å": 1.63}}, "hydrogen_bonds": {"the face's O–H to its O": {"for_each_molecule": 0.4, "mean_Å": 1.77}}, "share_of_the_face_hidden_from_above": 0.6, "widest_opening_from_above_Å": 4.0, "widest_opening_with_one_missing_Å": 4.1, "face's_protons_left_in_the_cell": {"O–H": 7}, "energy_of_adding_the_first_eV": {"r²SCAN+rVV10": -1.29, "rev-vdW-DF2": -1.25, "optB88-vdW": -1.39, "HSE06-D3(BJ)": -1.29, "ωB97M-V": -1.29, "spread": "0.14 eV (11%)"}, "notes_on_the_results": {"doubts": ["By r²SCAN+rVV10 this form wouldn't be taken up in 100 s at 100 Pa and then stay for a second, between 100 and 300 °C, so the layer may not form."]}}}, "precursor_on_a_full_layer": {"Ru(0001)": {"note": "These take the layer as given, though r²SCAN+rVV10 doesn't show it to stay at 150 or 250 or 350 °C.", "cell": "1.57 nm², with 172 atoms in the slab and its layer, 2×2 k-points and a cutoff of 540 eV", "whole_molecule": {"held_by": "no bond or hydrogen bond, going by distances", "shortest_distances_Å": {"its H to an inhibitor's H": 2.12}, "height_of_its_Ru_above_the_undisturbed_layer's_highest_heavy_atom_Å": 3.2, "bader_charge_of_the_bound_molecule_e": 0.01, "binding_energy_eV": {"r²SCAN+rVV10": -0.76, "rev-vdW-DF2": -0.67, "optB88-vdW": -0.98, "spread": "0.31 eV (41%)"}, "vibrations": "estimated", "desorption": {"log10_prefactor_per_second_at_250_C": 19.1, "log10_rate_constant_per_second": {"r²SCAN+rVV10": [11.4, 12.9, "at once"], "rev-vdW-DF2": [12.5, "at once", "at once"], "optB88-vdW": [8.8, 10.8, 12.1], "spread": [3.7, null, null]}}}}, "SiOCH": "It wasn't calculated, since this layer isn't shown to stay at any of these temperatures, by any of the methods."}, "precursor_on_a_layer_with_one_molecule_missing": {"Ru(0001)": {"note": "These take the layer as given, though r²SCAN+rVV10 doesn't show it to stay at 150 or 250 or 350 °C.", "cell": "1.57 nm², with 164 atoms in the slab and its layer, 2×2 k-points and a cutoff of 540 eV", "doubts": ["Some of these results are doubtful; see the notes after them."], "whole_molecule": {"held_by": "no bond or hydrogen bond, going by distances", "shortest_distances_Å": {"its H to an inhibitor's H": 2.09}, "height_of_its_Ru_above_the_undisturbed_layer's_highest_heavy_atom_Å": 3.4, "bader_charge_of_the_bound_molecule_e": 0.0, "binding_energy_eV": {"r²SCAN+rVV10": -0.66, "rev-vdW-DF2": -0.55, "optB88-vdW": -0.87, "spread": "0.32 eV (48%)"}, "vibrations": "estimated", "desorption": {"log10_rate_constant_per_second": {"r²SCAN+rVV10": [12.6, "at once", "at once"], "rev-vdW-DF2": ["at once", "at once", "at once"], "optB88-vdW": [10.1, 11.8, 13.0]}}}, "notes_on_the_results": {"doubts": ["The search moved inhibitors by up to 1.5 Å across the face, and the energies include that. No barrier to those moves was calculated, so the layer may block more than this shows."]}}, "SiOCH": "It wasn't calculated, since this layer isn't shown to stay at any of these temperatures, by any of the methods."}, "comparison": {"about": "These are calculated steps on ideal slabs, and no forecast of whether or where a film grows, even where the methods agree. A rule that we built on such steps called 22 of 50 published cases of selective deposition rightly (44%), where always saying “no selectivity” gets 25. What follows comes from the same states as the rates above. The precursor's uptake is how often an empty site gains it for at least a second. Where the bound molecule stays that long, every collision is assumed to count, less any that a calculated saddle before that state turns back. Otherwise it's the collisions times the chance of its likeliest reaction that leaves its central atom there. It has a range where a product can fall back or carry that atom off, or where the whole molecule, if it ignored its neighbours, would fill most sites but leaves within a second, as the further step that uses that state up takes a second or no time. Where r²SCAN+rVV10 has a by-product leave within that second, its calculated exit is the further step, and gives no range. By our own criterion the inhibitor stays where a lone molecule takes the layer's form within 100 s at 100 Pa, and then can't return to the gas within a second. A form that loses an H to a metal, or an acidic one to a bare metallic nitride's N or a metal's adsorbed O (whose hop to the metal is assumed), stays instead unless it's over 0.2 eV uphill in free energy, with that H adsorbed or gone as H₂ at 0.1 Pa, and always where we lack the H's energy. The layer is then taken to be complete, unless heat removes one of its molecules, or takes one over the top of a scission on a metal (other than a β hydrogen's), within a second, which may only thin it, and the precursor then has no rate. Nor has it where a form that wouldn't last crosses such a top, or loses one of two fragments other than H, sooner than it returns to the gas. Otherwise, where no form stays the surface is taken to be clean, though a few molecules may still break there, and where only another form does, whose layer wasn't calculated, the precursor has no rate. A layer is full by our own cut-off on what a further molecule gains, and a missing molecule's site is as it was before the inhibitor came. Further bonds, cross-links and reactions of a molecule's leftover ligands are left out, and only a few sorts of loss were searched. A form that has given off a by-product is assumed not to return, though on a hydroxylated oxide it might, by taking a neighbouring OH's proton.", "the_inhibitor's_fate": {"Ru(0001)": {"r²SCAN+rVV10": ["thins or decomposes", "thins or decomposes", "thins or decomposes"], "rev-vdW-DF2": ["thins or decomposes", "thins or decomposes", "thins or decomposes"], "optB88-vdW": ["thins or decomposes", "thins or decomposes", "thins or decomposes"]}, "SiOCH": {"r²SCAN+rVV10": ["has no known fate (its layer's energies and a lone molecule's disagree)", "has no known fate (its layer's energies and a lone molecule's disagree)", "doesn't stay"], "rev-vdW-DF2": ["doesn't stay by the paths that were found", "has no known fate (its layer's energies and a lone molecule's disagree)", "doesn't stay"], "optB88-vdW": ["has no known fate (its layer's energies and a lone molecule's disagree)", "has no known fate (its layer's energies and a lone molecule's disagree)", "doesn't stay"], "HSE06-D3(BJ)": ["has no known fate (its layer's energies and a lone molecule's disagree)", "has no known fate (its layer's energies and a lone molecule's disagree)", "doesn't stay"], "ωB97M-V": ["has no known fate (its layer's energies and a lone molecule's disagree)", "has no known fate (its layer's energies and a lone molecule's disagree)", "doesn't stay"]}}, "log10_of_the_precursor's_uptake_on_Ru(0001)_over_that_on_SiOCH": {"without the inhibitor": {"r²SCAN+rVV10": ["11.9 to 14.0", "10.9 to 15.0", "10.1 to 15.8"], "rev-vdW-DF2": ["13.2 to 15.8", "11.9 to 16.6", "11.0 to 17.1"], "optB88-vdW": ["8.7 to 10.7", "8.3 to 12.4", "7.9 to 13.6"], "spread": [5.1, 4.2, 3.5]}}, "at_250_C": {"the inhibitor": "By r²SCAN+rVV10, on Ru(0001) the inhibitor thins or decomposes, and on SiOCH it has no known fate (its layer's energies and a lone molecule's disagree). On Ru(0001) the layer's form lasts only if the H that it loses is carried off. On Ru(0001) heat removes a better-held molecule of the layer in about 10^-6 s (C₂H₅O* → C₂H₄O + H*, +1.3 eV). What that leaves can differ from the calculated gap. On SiOCH the inhibitor would react in about 10^4.2 s, so a longer dose or a slightly lower barrier would leave some of it. ", "without the inhibitor": "By r²SCAN+rVV10, on Ru(0001) the precursor binds by 3.4 eV and stays, and is assumed to be taken up at every collision, which is an upper limit, as any barrier on its way in is left out. On Ru(0001) its bound state already has a bond far longer than in the gas, and so is partly reacted. On SiOCH the precursor is taken up by reacting (O–H* + Ru(PhEt)(Et-chd) → O–Ru(PhEt)(Et-chd·H)* (one of its paths)), at under 10^-10 s⁻¹, or at about 10^-7 s⁻¹ if the product of another path (O–H* + Ru(PhEt)(Et-chd) → O–Ru(Et-chd)(PhEt·H)*), which can fall back, is used up at once. On SiOCH that reaction may have an easier way than the one that is given, so the rate may be too low. On SiOCH the uptake leaves out one more reaction, which has no sound top, and is probably slower. Its calculated uptake is at least tenfold faster on Ru(0001) by all 3 methods."}}, "run_times": {"about": "Measured hours of all the calculations that this pair draws on, most of which other records share. A card is a GPU.", "programs": ["dft", "dft", "PET-MAD-S 1.6.0", "simple-dftd3 1.7"], "r²SCAN+rVV10": {"core_hours": 2067.18, "card_hours": 0.29}, "rev-vdW-DF2": {"core_hours": 215.45}, "optB88-vdW": {"core_hours": 221.23}, "HSE06-D3(BJ)": {"core_hours": 0.14, "card_hours": 0.13}, "ωB97M-V": {"core_hours": 0.28, "card_hours": 0.28}, "searches, and other runs": {"core_hours": 890.28, "card_hours": 0.28}}}